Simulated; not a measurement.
{"formula": "C2H2Cl2N2PbS2", "space_group": "P2_12_12_1", "property": "band gap", "method": {"name": "HSE06, without phonons or spin–orbit coupling, but for the values that name the coupling", "program": "dft", "known_error": "In our tests on ten halides of Tl or Pb, HSE06 without spin–orbit coupling missed the measured gap by 0.3 eV on average, either way."}, "notes": ["HSE06's band edges were sought on its k-mesh, at points where the ground state's bands lie at or near their edges, and where its own levels pointed to a narrower gap. So a place that symmetry doesn't fix is usually taken from those bands, and is only rough.", "The change that spin–orbit coupling makes to the gap is from HSE06 made self-consistent with it.", "In our tests on five halides of Tl or Pb, HSE06's gap with the coupling was 0.4 to 1.0 eV narrower than the measured one.", "Coordinates of k are in the reciprocal axes of the conventional cell."], "structure": {"cell": {"a": 4.069, "b": 8.346, "c": 21.941}, "sites": [["Pb", "4a", 0.0486, 0.0411, 0.4507], ["C", "4a", 0.0806, 0.1306, 0.2333], ["C", "4a", 0.186, 0.8206, 0.6328], ["N", "4a", 0.1931, -0.001, 0.2101], ["N", "4a", 0.1747, 0.9711, 0.6547], ["H", "4a", -0.0354, 0.137, 0.2776], ["H", "4a", 0.0922, 0.0683, 0.6308], ["S", "4a", 0.0618, 0.7601, 0.5634], ["S", "4a", 0.1329, 0.298, 0.1885], ["Cl", "4a", 0.0521, 0.3569, 0.6357], ["Cl", "4a", 0.0626, 0.3856, 0.4595]], "relaxed_in": "r²SCAN+rVV10", "starting_structure": "a measured one from the Crystallography Open Database"}, "values": {"band_gap_eV": 3.7, "gap_type": "indirect", "valence_top_at": "zone-boundary point k = (0, 0.5, 0)", "conduction_bottom_at": "Γ", "least_direct_gap_eV": 3.81, "least_direct_gap_at": "near k = (0, 0.4, 0)", "band_gap_with_spin_orbit_eV": 3.46, "least_direct_gap_with_spin_orbit_eV": 3.52}, "ground_state": {"method": "r²SCAN+rVV10", "program": "dft", "energy_above_hull_meV_per_atom": 212, "band_gap_eV": 3.01, "band_gap_with_spin_orbit_eV": 2.83, "magnetic_order": "none"}, "run_times": {"this_property": ["HSE06 single point with band energies, 2 runs (44 atoms): 38 s (8 k-points, bands at 3 k-points) and 65 s (15 k-points, bands at 10 k-points) on 32 vCPUs (AMD EPYC).", "HSE06+SOC single point with band energies (44 atoms, 8 k-points, bands at 3 k-points): 3.9 min on 32 vCPUs (AMD EPYC).", "Together these used 3.0 vCPU-hours."]}}